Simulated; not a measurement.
{"formula": "Ca3ZnAl4O10", "space_group": "Pca2_1", "property": "spin–orbit splittings at the band edges", "method": {"name": "r²SCAN with spin–orbit coupling", "program": "dft", "known_error": "In our tests on 11 semiconductors with no atom heavier than tellurium, r²SCAN's split-off energies were typically 5% under the measured ones (in Carrier and Wei, arXiv:cond-mat/0403409), while its gaps are usually too narrow, and its spin splittings have had only one test against measurement (Sakano et al., arXiv:1205.3005)."}, "notes": ["The bands, and so the gap, were made self-consistent with spin–orbit coupling, with no atom moved.", "The remaining notes are on the crystal's structure and ground state.", "The gap in r²SCAN is typically 20 to 30% too narrow, by our tests."], "values": {"r²SCAN_gap_without_the_coupling_eV": 4.25, "r²SCAN_gap_with_the_coupling_eV": 4.25, "valence_top_at": "Γ", "conduction_bottom_at": "Γ", "valence_spin_splitting_meV": 0, "conduction_spin_splitting_meV": 0, "conduction_spin_splitting_coefficient_α_eV_Å": "under 0.05"}, "structure": {"cell": {"a": 16.749, "b": 5.124, "c": 10.688}, "sites": [["Ca", "4a", 0.1059, 0.2094, 0], ["Ca", "4a", 0.1096, 0.2089, 0.3517], ["Ca", "4a", 0.2087, 0.2294, 0.6612], ["Zn", "4a", 0.0797, 0.6485, 0.5221], ["Al", "4a", 0.0302, 0.1361, 0.6748], ["Al", "4a", 0.0754, 0.6338, 0.8207], ["Al", "4a", 0.1646, 0.764, 0.1718], ["Al", "4a", 0.248, 0.7038, 0.9209], ["O", "4a", 0.0045, 0.5098, 0.9235], ["O", "4a", 0.0579, 0.4666, 0.6806], ["O", "4a", 0.0716, 0.9293, 0.1721], ["O", "4a", 0.0719, 0.9749, 0.8078], ["O", "4a", 0.0851, 0.0151, 0.5471], ["O", "4a", 0.1656, 0.4272, 0.1715], ["O", "4a", 0.1697, 0.5087, 0.8622], ["O", "4a", 0.181, 0.4854, 0.4799], ["O", "4a", 0.212, 0.9115, 0.0408], ["O", "4a", 0.2143, 0.9076, 0.301]], "relaxed_in": "r²SCAN", "starting_structure": "a calculated one from the Materials Project"}, "ground_state": {"method": "r²SCAN", "program": "dft", "energy_above_hull_meV_per_atom": 9, "magnetic_order": "none"}, "notes_on_the_results": {"notes": ["Without the coupling, neither edge is a threefold level that lies clear of the other bands, so no split-off energy is given.", "Spins at the valence edge: the band's two branches lie within 1 meV of each other. At Γ the level is fourfold, or nearly, so no one linear coefficient describes it.", "Spins at the conduction edge: the band's two branches lie within 1 meV of each other. Near Γ they have no splitting that is linear in k, or one with a coefficient under 0.05 eV Å."]}, "run_times": {"this_property": ["r²SCAN+SOC single point with band energies (72 atoms, 12 k-points, with a search for the band edges over many further k-points): 11 min on 16 vCPUs (AMD EPYC)."]}}